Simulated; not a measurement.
{"formula": "Ba2ScPuO6", "space_group": "P-1", "property": "band gap", "method": {"name": "HSE06, without phonons or spin–orbit coupling", "program": "dft", "known_error": "We have no test on such magnets, and in our tests on four magnetic dioxides of actinides HSE06 missed the measured gap by 0.3 eV on average."}, "notes": ["Whether the gap is direct is judged in the zone of the magnetic cell, which is twice as large as the crystal's primitive cell and folds its bands.", "Spin–orbit coupling, which is left out, splits a partly filled f shell, and may change this gap markedly.", "The remaining notes are on the crystal's structure and ground state.", "A partly filled 5f shell has several states in r²SCAN, and a calculation can end in one that is up to 0.1 eV per atom above the lowest, with another gap and another ranking of the magnetic orders. An order of the 5f electrons can distort a crystal far more here than it really does: in our tests it strained a cubic one by 3.5%.", "r²SCAN puts the filled 5f levels of plutonium too high and the empty ones too low, so the real gap may be much wider than r²SCAN's, as it was by 1.5 to 2 eV in our tests of three dioxides.", "r²SCAN can choose the wrong magnetic order, or give one to a crystal that really has none."], "caution": "The crystal's structure or ground state is in some doubt; see the notes after the results.", "structure": {"cell": {"a": 5.976, "b": 5.979, "c": 5.98, "alpha": 60.05, "beta": 60.14, "gamma": 60.25}, "sites": [["Ba", "2i", 0.2491, 0.2506, 0.2498], ["Sc", "1a", 0, 0, 0], ["Pu", "1h", 0.5, 0.5, 0.5], ["O", "2i", 0.2221, 0.7379, 0.2755], ["O", "2i", 0.2398, 0.7291, 0.7735], ["O", "2i", 0.2838, 0.2143, 0.7558]], "relaxed_in": "r²SCAN", "starting_structure": "a calculated one from the Open Quantum Materials Database"}, "values": {"band_gap_eV": 2.94, "gap_type": "indirect, but nearly direct", "least_direct_gap_eV": 2.95, "band_gap_with_spin_orbit_eV": null}, "ground_state": {"method": "r²SCAN", "program": "dft", "energy_above_hull_meV_per_atom": 0, "band_gap_eV": 1.23, "band_gap_with_spin_orbit_eV": 1.24, "magnetic_order": "antiferromagnetic"}, "notes_on_the_results": {"notes": ["HSE06 with spin–orbit coupling isn't set up here for magnets. The change that the coupling makes in r²SCAN would leave a gap of 2.95 eV, but what it does to this partly filled shell there needn't hold in HSE06.", "The remaining notes are on the crystal's structure and ground state.", "The crystal's relaxation began in space group I4/m with 10 atoms in the primitive cell, and didn't keep that symmetry.", "The ground state's moments on plutonium are the spins alone, without the orbital moments that spin–orbit coupling brings. The real moments on plutonium, and their order, may be quite different, or they may vanish."]}, "run_times": {"this_property": ["HSE06 single point with band energies (20 atoms, 24 k-points, bands at 4 k-points, spin-polarised): 30 min on 16 vCPUs (Intel Xeon).", "PBEsol+U single point, 2 runs (20 atoms, 12 k-points, spin-polarised): 29 to 63 s each on 4 vCPUs (Intel Xeon).", "PBEsol+U search for the lowest filling of the orbitals (20 atoms, 12 k-points, spin-polarised, light settings): 2.5 min on 4 vCPUs (Intel Xeon).", "HSE06 single point with band energies, with its SCF unconverged, 2 runs (20 atoms, 24 k-points, bands at 4 k-points, spin-polarised): 6.1 to 7.9 min each on 16 vCPUs (Intel Xeon).", "Together these used 12 vCPU-hours."]}}